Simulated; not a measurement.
{"formula": "Ce2Mn2C3", "space_group": "C2/m", "property": "Bader charges", "method": {"name": "r²SCAN, with Bader's analysis of the density", "program": "our DFT code", "known_error": "In our tests on over 100 crystals, our DFT code's and VASP's mean charges of an element differed by 0.01 e in the median, and by about 0.3 e at most, in perchlorates, where our DFT code's match a calculation with all the electrons."}, "notes": ["A Bader charge is not an oxidation state: in a salt it's usually smaller, and in an alloy it also counts how the atoms share the space.", "Our own script averages the atoms' charges, and gives any maximum of the density on a bond between two like atoms of a non-metal or metalloid to those atoms.", "Electrons between the atoms, as in an electride, count as an atom's unless the density has a maximum there.", "The remaining notes are on the crystal's structure and ground state.", "r²SCAN leaves the 4f electron of trivalent Ce at the Fermi level, which can make an insulator a metal. A partly filled 4f shell has several states in r²SCAN, and a calculation can end in one that is up to 0.1 eV per atom above the lowest.", "r²SCAN can give a metal moments that are too large, or that the real one lacks, and can choose the wrong order."], "structure": {"cell": {"a": 10.324, "b": 3.397, "c": 5.687, "beta": 103.9}, "sites": [["Ce", "4i", 0.3986, 0, 0.6805], ["Mn", "4i", 0.1611, 0, 0.8967], ["C", "2a", 0, 0, 0], ["C", "4i", 0.2863, 0, 0.2258]], "relaxed_in": "r²SCAN", "starting_structure": "a calculated one from the Alexandria database"}, "values": {"mean_charges_e": {"Ce": 1.5, "Mn": 0.79, "C": -1.52}, "mean_basin_volumes_Å3": {"Ce": 19.0, "Mn": 10.6, "C": 12.5}}, "ground_state": {"method": "r²SCAN", "program": "our DFT code", "energy_above_hull_meV_per_atom": 19, "magnetic_order": "antiferromagnetic"}, "run_times": {"this_property": ["Our DFT code, r²SCAN single point with Bader charges (14 atoms, 512 k-points, spin-polarised): 86 s on 16 vCPUs (Intel Xeon)."]}}